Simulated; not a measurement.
{"formula": "La3TiO4Cl5", "space_group": "Pnma", "property": "orbital make-up of the electronic states", "method": {"name": "r²SCAN, with Löwdin's projections of the states", "program": "our DFT code", "known_error": "In our tests on 61 crystals, our DFT code and VASP agreed within 0.05 eV on a centre and 1 point on a share nine times in ten, but another choice of orbitals often changes a share by 10 to 60% of itself, and typically moves a centre by 0.1 eV, or by 0.3 for an early metal's d and 0.7 for a metal's p."}, "notes": ["Our DFT code projects the states on free atoms' orbitals, made orthogonal by Löwdin's method, and our own script averages over energy, so counts and shares are approximate.", "A shell's centre is the mean energy of the middle 80% of its filled states, over all its element's atoms, and its marks are the means around their 10% and 90% points. Its count includes its share of the bonds, so a formally empty shell has one too.", "What a shell has below the lowest energy that is counted, as in the 2s bands of N, O and F, is left out, so its count can be short.", "Energies are from the valence-band top, and states are counted down to −12 eV. A shell may have gaps between its marks, so its centre is a mean and needn't be a level. Weight in a distant band can pull a mark far out, and the centre too.", "The shares of the highest filled and the lowest empty state are means over any states that are degenerate with them. Those within 0.3 eV can differ, since a flatter band nearby can outweigh that state.", "The rest of the states lies in shells that aren't named, such as most elements' outer s, or in no orbital, as between the atoms. Most metals' empty p shells aren't projected on, so their neighbours' counts and shares take in part of that weight.", "The d shell of La is wide enough to take in part of the neighbours' states, so its weight in the filled states can be too high.", "The f shell of La is empty in the free atom, so its count is mixed in from other states, and its weight in the filled states depends much on the projection.", "r²SCAN puts the empty f levels of La too low, so their share of the lowest empty states can be too high.", "The remaining notes are on the crystal's structure and ground state.", "The gap in r²SCAN is typically 20 to 30% too narrow, by our tests."], "values": {"filled_shells": {"La 5d": {"electrons_per_atom": 1.1, "centre_eV": -2.3, "lower_mark_eV": -3.3, "upper_mark_eV": -0.8}, "La 4f": {"electrons_per_atom": 0.2, "centre_eV": -1.45, "lower_mark_eV": -2.8, "upper_mark_eV": -0.3}, "Ti 3d": {"electrons_per_atom": 2.0, "centre_eV": -2.6, "lower_mark_eV": -3.3, "upper_mark_eV": -1.3}, "O 2p": {"electrons_per_atom": 4.8, "centre_eV": -1.8, "lower_mark_eV": -3.2, "upper_mark_eV": -0.3}, "Cl 3p": {"electrons_per_atom": 5.4, "centre_eV": -1.54, "lower_mark_eV": -2.9, "upper_mark_eV": -0.4}}, "shares_within_0.3_eV_of_the_valence_band_top_percent": {"O 2p": 53, "Cl 3p": 41, "La 5d": 2, "La 4f": 1, "Ti 3d": 1, "the rest": 2}, "shares_within_0.3_eV_of_the_conduction_band_bottom_percent": {"Ti 3d": 80, "O 2p": 8, "La 4f": 7, "La 5d": 4, "the rest": 1}, "shares_of_the_highest_filled_state_percent": {"Cl 3p": 59, "O 2p": 38, "La 5d": 1, "the rest": 2}, "shares_of_the_lowest_empty_state_percent": {"Ti 3d": 80, "La 4f": 8, "O 2p": 6, "La 5d": 6, "the rest": 1}}, "structure": {"cell": {"a": 16.876, "b": 4.066, "c": 14.737}, "sites": [["La", "4c", 0.1204, 0.25, 0.0796], ["La", "4c", 0.1304, 0.25, 0.7383], ["La", "4c", 0.3794, 0.25, 0.9149], ["Ti", "4c", 0.2915, 0.25, 0.4098], ["O", "4c", 0.1828, 0.25, 0.409], ["O", "4c", 0.2083, 0.25, 0.9075], ["O", "4c", 0.3448, 0.25, 0.3012], ["O", "4c", 0.3477, 0.25, 0.5164], ["Cl", "4c", 0.0167, 0.25, 0.9034], ["Cl", "4c", 0.0206, 0.25, 0.2852], ["Cl", "4c", 0.0552, 0.25, 0.5551], ["Cl", "4c", 0.2975, 0.25, 0.0995], ["Cl", "4c", 0.3202, 0.25, 0.7244]], "relaxed_in": "r²SCAN", "starting_structure": "a calculated one from the Materials Project"}, "ground_state": {"method": "r²SCAN", "program": "our DFT code", "energy_above_hull_meV_per_atom": 0, "magnetic_order": "none"}, "run_times": {"this_property": ["Our DFT code, r²SCAN single point with density of states (52 atoms, 54 k-points, 224-point k-mesh for the density of states): 5.2 min on 16 vCPUs (AMD EPYC)."]}}